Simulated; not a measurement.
{"formula": "BiMnVO5", "space_group": "P-1", "property": "electronic permittivity and Born charges", "method": {"name": "HSE06 perturbation theory, with the ions held, on the structure from r²SCAN+U (U = 1.7 eV on Mn and 1 eV on V), in its magnetic order", "program": "dft", "known_error": "In our tests of HSE06 on 15 magnetic insulators, beside four in which it gave no value or didn't finish, the electronic permittivity was typically 6% from the measured one, and no crystal's mean error was much over 10%, except in two compounds of Eu, whose values were 20 and 51% too high."}, "notes": ["The indices and the reflectance, at normal incidence, hold well below the gap and above the vibrations, and the polarisability is by Clausius and Mossotti's relation. A single permittivity is a mean over directions, and the single index and the reflectance follow from the mean electronic permittivity. The principal indices are listed lowest first, and the birefringence is their spread.", "Tensors have x along a and y in the plane of a and b, and a Born tensor is that of the atom at its site's listed position, with a row for each direction of the field. An element's sites are numbered in the structure's order.", "The structure's stability wasn't tested in HSE06.", "The values leave out spin–orbit coupling.", "The remaining notes are on the crystal's structure and ground state.", "In our tests on oxides, the gap in r²SCAN with a U missed measured ones by 0.5 eV on average, and was about as often too wide as too narrow.", "r²SCAN+U can choose the wrong magnetic order, or give one to a crystal that really has none."], "structure": {"cell": {"a": 5.371, "b": 6.926, "c": 7.005, "alpha": 109.93, "beta": 107.81, "gamma": 96.54}, "sites": [["Bi", "2i", 0.0987, 0.2582, 0.0351], ["Mn", "2i", 0.3275, 0.868, 0.7252], ["V", "2i", 0.341, 0.3195, 0.6152], ["O", "2i", 0.0916, 0.2828, 0.3714], ["O", "2i", 0.2229, 0.1602, 0.7293], ["O", "2i", 0.2636, 0.9994, 0.0506], ["O", "2i", 0.3818, 0.7438, 0.4253], ["O", "2i", 0.4311, 0.5851, 0.7892]], "relaxed_in": "r²SCAN+U (U = 1.7 eV on Mn and 1 eV on V)", "starting_structure": "a calculated one from the Materials Project"}, "values": {"electronic_permittivity": 4.52, "refractive_index": 2.13, "principal_refractive_indices": [2.036, 2.138, 2.202], "birefringence": 0.166, "reflectance_below_the_gap": 0.13, "electronic_polarisability_Å3_per_formula_unit": 14.6, "electronic_permittivity_tensor": [[4.33, 0.31, -0.05], [0.31, 4.66, -0.02], [-0.05, -0.02, 4.57]], "born_charges_e": [{"site": "Bi", "mean": 4.36, "tensor": [[3.98, 0.94, -0.22], [1.57, 4.19, -0.32], [-0.51, 0.21, 4.91]]}, {"site": "Mn", "mean": 2.63, "tensor": [[2.92, -0.01, -0.26], [-0.41, 2.56, 0.19], [0.19, 0.28, 2.42]]}, {"site": "V", "mean": 4.05, "tensor": [[3.42, 0.68, 0.37], [0.27, 4.4, 0.18], [0.11, -0.66, 4.32]]}, {"site": "O1", "mean": -2.35, "tensor": [[-1.76, -0.13, -0.76], [-0.05, -1.08, 0.62], [-0.82, 1.0, -4.23]]}, {"site": "O2", "mean": -2.41, "tensor": [[-1.8, -1.0, 1.13], [-1.1, -3.02, 1.28], [1.51, 1.3, -2.42]]}, {"site": "O3", "mean": -2.44, "tensor": [[-2.37, -0.5, -0.18], [-0.25, -3.11, -0.28], [-0.37, -0.71, -1.83]]}, {"site": "O4", "mean": -1.6, "tensor": [[-2.76, 0.48, 0.46], [0.37, -0.9, -0.08], [0.43, -0.03, -1.14]]}, {"site": "O5", "mean": -2.24, "tensor": [[-1.63, -0.46, -0.55], [-0.41, -3.04, -1.59], [-0.54, -1.38, -2.04]]}]}, "ground_state": {"method": "r²SCAN+U", "program": "dft", "energy_above_hull_meV_per_atom": 0, "magnetic_order": "antiferromagnetic"}, "run_times": {"this_property": ["HSE06 single point (32 atoms, 18 k-points, spin-polarised): 65 s on 16 vCPUs (AMD EPYC).", "HSE06 DFPT permittivity and Born charges with their ground state (32 atoms, 18 k-points, spin-polarised): 29 min on 32 vCPUs (Intel Xeon).", "Together these used 16 vCPU-hours."]}}